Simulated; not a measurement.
{"formula": "Ti3Co20B6", "space_group": "Fm-3m", "property": "Bader charges", "method": {"name": "r²SCAN, with Bader's analysis of the density", "program": "our DFT code", "known_error": "In our tests on over 100 crystals, our DFT code's and VASP's mean charges of an element differed by 0.01 e in the median, and by about 0.3 e at most, in perchlorates, where our DFT code's match a calculation with all the electrons."}, "notes": ["Sites are numbered by element in the order of the structure's list, and are given only where an element's atoms differ by 0.05 e or more.", "A Bader charge is not an oxidation state: in a salt it's usually smaller, and in an alloy it also counts how the atoms share the space.", "Our own script averages the atoms' charges, and gives any maximum of the density on a bond between two like atoms of a non-metal or metalloid to those atoms.", "Electrons between the atoms, as in an electride, count as an atom's unless the density has a maximum there.", "The remaining notes are on the crystal's structure and ground state.", "r²SCAN puts the magnetic metals Cr, Fe and Co too low in energy beside many of their compounds, so one that has been made can seem unstable, most of all where that element is among its competing phases.", "r²SCAN can give a metal moments that are too large, or that the real one lacks, and can choose the wrong order."], "values": {"mean_charges_e": {"Ti": 1.48, "Co": -0.06, "B": -0.54}, "charges_of_unlike_sites_e": {"Co1": -0.02, "Co2": -0.08}, "mean_basin_volumes_Å3": {"Ti": 9.0, "Co": 10.7, "B": 7.6}}, "structure": {"cell": {"a": 10.459}, "sites": [["Ti", "4a", 0, 0, 0], ["Ti", "8c", 0.25, 0.25, 0.25], ["Co", "32f", 0.383, 0.383, 0.383], ["Co", "48h", 0, 0.1735, 0.1735], ["B", "24e", 0.2686, 0, 0]], "relaxed_in": "r²SCAN", "starting_structure": "a calculated one from the Materials Project"}, "ground_state": {"method": "r²SCAN", "program": "our DFT code", "energy_above_hull_meV_per_atom": 77, "magnetic_order": "ferromagnetic"}, "run_times": {"this_property": ["Our DFT code, r²SCAN single point with Bader charges (29 atoms, 7×7×7 k-mesh, spin-polarised): 79 s on 16 vCPUs (AMD EPYC)."]}}